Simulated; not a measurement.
{"formula": "ZrSe2", "space_group": "P6_3/mmc", "property": "Bader charges", "method": {"name": "r²SCAN+rVV10, with Bader's analysis of the density", "program": "our DFT code", "known_error": "In our tests on over 100 crystals, our DFT code's and VASP's mean charges of an element differed by 0.01 e in the median, and by about 0.3 e at most, in perchlorates, where our DFT code's match a calculation with all the electrons."}, "notes": ["Sites are numbered by element in the order of the structure's list, and are given only where an element's atoms differ by 0.05 e or more.", "A Bader charge is not an oxidation state: in a salt it's usually smaller, and in an alloy it also counts how the atoms share the space.", "Our own script averages the atoms' charges, and gives any maximum of the density on a bond between two like atoms of a non-metal or metalloid to those atoms."], "caution": "The crystal's structure or ground state is in some doubt; see the notes after the results.", "structure": {"cell": {"a": 3.737, "c": 25.213}, "sites": [["Zr", "2a", 0, 0, 0], ["Zr", "2b", 0, 0, 0.25], ["Se", "4f", "1/3", "2/3", 0.0631], ["Se", "4f", "1/3", "2/3", 0.684]], "relaxed_in": "r²SCAN+rVV10", "starting_structure": "a calculated one from the Alexandria database"}, "values": {"mean_charges_e": {"Zr": 1.98, "Se": -0.99}, "charges_of_unlike_sites_e": {"Zr1": 2.01, "Zr2": 1.94}, "mean_basin_volumes_Å3": {"Zr": 13.6, "Se": 31.3}}, "ground_state": {"method": "r²SCAN+rVV10", "program": "our DFT code", "energy_above_hull_meV_per_atom": 86, "magnetic_order": "none"}, "notes_on_the_results": {"notes": ["The remaining notes are on the crystal's structure and ground state.", "The crystal lies 86 meV per atom above another structure of this formula, one from the Materials Project in space group P-3m1.", "In r²SCAN+rVV10, a gap as narrow as this crystal's is often half the real one, or less."]}, "run_times": {"this_property": ["Our DFT code, r²SCAN+rVV10 single point with Bader charges (12 atoms, 200 k-points): 53 s on 4 vCPUs (Intel Xeon)."]}}